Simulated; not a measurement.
{"formula": "Ba(O2)3", "space_group": "C2/c", "property": "electronic permittivity and Born charges", "method": {"name": "HSE06 perturbation theory, with the ions held, on the structure from r²SCAN, in its magnetic order", "program": "dft", "known_error": "In our tests of HSE06 on 15 magnetic insulators, beside four in which it gave no value or didn't finish, the electronic permittivity was typically 6% from the measured one, and no crystal's mean error was much over 10%, except in two compounds of Eu, whose values were 20 and 51% too high."}, "notes": ["The indices and the reflectance, at normal incidence, hold well below the gap and above the vibrations, and the polarisability is by Clausius and Mossotti's relation. A single permittivity is a mean over directions, and the single index and the reflectance follow from the mean electronic permittivity. The principal indices are listed lowest first, and the birefringence is their spread.", "Tensors have x along a and y in the plane of a and b, and a Born tensor is that of the atom at its site's listed position, with a row for each direction of the field. An element's sites are numbered in the structure's order.", "The structure's stability wasn't tested in HSE06.", "The remaining notes are on the crystal's structure and ground state.", "A crystal with this formula and space group has been made, but this one began from another, predicted structure, and needn't have the same arrangement of atoms.", "Where the moments lie on non-metals, the gap in r²SCAN can be far narrower than a hybrid functional's.", "r²SCAN can choose the wrong magnetic order, or give one to a crystal that really has none."], "caution": "Some of these results are doubtful; see the notes after them.", "values": {"electronic_permittivity": 4.59, "refractive_index": 2.14, "principal_refractive_indices": [1.525, 2.24, 2.534], "birefringence": 1.009, "reflectance_below_the_gap": 0.132, "electronic_polarisability_Å3_per_formula_unit": 16.3, "electronic_permittivity_tensor": [[5.95, 0, 1.3], [0, 5.02, 0], [1.3, 0, 2.79]], "born_charges_e": [{"site": "Ba", "mean": 2.24, "tensor": [[1.0, 0, -1.41], [0, 3.27, 0], [-1.14, 0, 2.46]]}, {"site": "O1", "mean": 2.06, "tensor": [[3.96, 4.56, -1.27], [2.99, 3.11, -0.74], [1.7, 2.03, -0.87]]}, {"site": "O2", "mean": -0.69, "tensor": [[-0.73, -0.33, 0.38], [-0.06, -0.62, -0.01], [0.38, 0.12, -0.74]]}, {"site": "O3", "mean": -2.49, "tensor": [[-3.73, -5.07, 1.6], [-2.63, -4.12, 1.36], [-1.51, -1.98, 0.38]]}]}, "structure": {"cell": {"a": 6.618, "b": 11.213, "c": 6.761, "beta": 93.74}, "sites": [["Ba", "4e", 0, 0.1706, 0.25], ["O", "8f", 0.1763, 0.0403, 0.6212], ["O", "8f", 0.1713, 0.263, 0.9373], ["O", "8f", 0.2099, 0.3762, 0.4281]], "relaxed_in": "r²SCAN", "starting_structure": "a calculated one from the Alexandria database"}, "ground_state": {"method": "r²SCAN", "program": "dft", "energy_above_hull_meV_per_atom": 99, "magnetic_order": "antiferromagnetic", "kind_of_order_is_decided_in_this_method": false}, "notes_on_the_results": {"notes": ["For one entry of the Born tensor of the site O3, PBEsol, on its own structure, gives −2.07 e and HSE06 gives −5.07 e. So large a difference is rare in our runs, and either calculation's Born charges may be far off, as may any figure that rests on them.", "Where the gap without exact exchange is narrow or closed, as it is here, HSE06's electronic permittivity can be far off.", "In HSE06, a Born charge on O is over +5 e in one direction, as in very few of our runs. So the electrons may be near an instability, and these values far off.", "The remaining notes are on the crystal's structure and ground state.", "Started from a learned potential's guess instead, DFT relaxes the crystal into another form, with space group C2/c and 16.90 Å³ per atom, which is 3 meV per atom lower.", "Another structure of this formula, one from the Materials Project in space group Pbca, lies 27 meV per atom below the crystal."]}, "run_times": {"this_property": ["HSE06 single point (14 atoms, 32 k-points, spin-polarised): 31 s on 16 vCPUs (AMD EPYC).", "HSE06 DFPT permittivity and Born charges with their ground state (14 atoms, 32 k-points, further k-points of its own for the field's response, spin-polarised): 6.0 min on 32 vCPUs (AMD EPYC).", "Together these used 3.3 vCPU-hours."]}}